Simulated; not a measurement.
{"step": "AlCpI* → Al(Cp)* + I*", "abbreviations": {"Cp": "cyclopentadienyl, C5H5"}, "face": "η₂-CuAl(001)", "about": "Part of a network of reactions for the thermal atomic layer deposition of CuAl on itself. The slab was cut from the crystal at rev-vdW-DF2's lattice (a = 12.064, b = 4.085, c = 6.914 Å), and is 11.3 Å thick, with its lowest 70% of atoms held and Al and Cu outermost. That cell is monoclinic, with β = 124.9°. In rev-vdW-DF2 it had the lowest surface energy of 43 endings of 6 low-index faces that aren't polar, each in its smallest cell, at chemical potentials midway between those of the film's equilibria with its two neighbouring solids. In rev-vdW-DF2's tests of this slab with Cl, CO and an adatom, a finer k-mesh than the energies' moved an energy of adsorption by up to 0.02 eV (1.6%), a wider cell (where the site was the same) by 0.01 eV (1.1%), and more held layers by 0.05 eV (3.6%), where the percentages are of those energies' mean size. The film is taken to be this form of the crystal, though it may grow in another, or be amorphous.", "method": "Plane-wave PAW DFT in our DFT code. rev-vdW-DF2 made the structures and vibrations, from starts that learned potentials proposed, and r²SCAN+rVV10, optB88-vdW and RPBE are single points on those structures. optB88-vdW is close kin to rev-vdW-DF2, so their agreement shows little, and RPBE has no dispersion, so it binds large fragments too weakly. A star marks what is adsorbed. Each fragment is alone in its cell on a clean face, where a film that grows is crowded and rough. Energies are electronic, with no zero-point energy unless they say so. The slab is Al60Cu55, with its lowest 80 atoms held, in a cell of 1.23 nm² by 30 Å, with a dipole correction. Its k-mesh is 2×2 shifted for structures and 3×3 shifted for energies, which are extrapolated from a Gaussian smearing of 0.2 eV. Each energy had a search for lower electronic states. rev-vdW-DF2's also tested for a magnet, and the other methods have spin only where it found one. Wavenumbers are with the slab held still, so by the reduced mass the stretch of a bond to one of its atoms is too low, by up to about half where that atom is much the lighter. Reactants and products are each at their lowest found, and apart, from runs that aren't among those timed here. Atoms count as bonded within 1.22 times the sum of their covalent radii plus 0.1 Å, and hollows of different stacking aren't told apart.", "search": "The learned potential PET-MAD began 18 scans and 40 guesses with the bonds half made, and refined the lowest, which it also tried at 24 other places. Another learned potential climbed from 32 copies of the lowest tops. DFT tried 2 of the lowest paths, and a lower one may exist. Moves between sites and conformers are taken to be faster than the step. One calculator jumped between all these structures, which is the likely cause of any warning on its trajectory's energy.", "known_errors": ["Against 15 barriers of small molecules on Ru, Rh, Ir and NiAl, derived from measurements (three are those of functionals that match molecular beams, one of them RPBE), the mean absolute error was 0.41 eV (46% of the mean size) in rev-vdW-DF2, 0.50 (55%) in r²SCAN+rVV10, 0.35 (39%) in optB88-vdW and 0.16 (18%) in RPBE. On average rev-vdW-DF2 put the 7 from the gas 0.56 eV (77%) too low, the 5 splittings on the surface 0.29 eV (31%) too low and the 3 recombinations 0.28 eV (22%) too high. In rev-vdW-DF2, 29 differences between them of over 0.2 eV (0.87 on average) were 58% off, and 86% had the right sign. So rev-vdW-DF2 missed our pass mark (0.2 eV and 25%, with differences under 50% off and 85% right in sign). RPBE met it. Trends between faces are barely tested. No measured case had a halogen, a precursor or a large ligand, or was on Mo or a silicide.", "In all 26 whole reactions that were checked against tabulated enthalpies (of metal halides, carbonyls and RuO₄), all four methods put the way from the gaseous precursor to the film too far uphill, by a mean 1.6 to 1.9 eV a molecule (47% to 57% of the mean size). Their spread doesn't show this error, and how it's shared among the steps is unknown.", "A random 162 steps were searched again on PET-MAD alone, about three times as hard and from another seed. In rev-vdW-DF2 its top was over 0.1 eV lower (about 14% of a typical barrier) in 24, and that much higher in 11. Only 10 of the lower ones were converged saddles that lead to the products, and those were at most 0.5 eV lower.", "As a test of the program alone, VASP made r²SCAN+rVV10 single points on the same structures for 1099 steps of smaller fragments without spin. Its barriers differed from our DFT code's by a mean 0.004 eV (0.6% of their mean size), and by at most 0.03."], "outcome": "The top is a saddle that was converged on DFT's forces, with a negative curvature along its mode. DFT relaxations from its two sides gave the structures before and after it. Those could stop at 0.05 eV/Å, so either may be a shelf and no true minimum. The Al–I distance is already 3.55 Å in the minimum before this saddle, which is past what counts as a bond. DFT also followed that first stretch, and its top lies 0.04 eV lower in rev-vdW-DF2, though that is no converged saddle.", "top_above_the_reactants_eV": {"r²SCAN+rVV10": 0.54, "optB88-vdW": 0.26, "RPBE": 0.67}, "rates": {"about": "By transition-state theory, at kT/h over the highest in free energy of the top and the two sides, with no tunnelling, diffusion or count of equivalent paths. Where two fragments meet, a constant is per site, and is to be multiplied by both coverages. The adsorbate's atoms vibrate harmonically on a rigid slab, with imaginary modes and those under 50 cm⁻¹ raised to that, which understates the entropy of what is loosely bound.", "°C": [200, 300, 400], "forward": {"rev-vdW-DF2_zero_point_change_to_the_top_eV": -0.09, "rev-vdW-DF2_prefactor_over_the_top_at_300_°C_per_s": "9.0e+10", "log10_rate_constant_per_s": {"rev-vdW-DF2": [8.3, 8.8, 9.1], "r²SCAN+rVV10": [6.1, 6.9, 7.5], "optB88-vdW": [9.1, 9.4, 9.7], "RPBE": [4.7, 5.8, 6.6], "range": [4.4, 3.6, 3.1], "range_without_RPBE": [3.0, 2.5, 2.2]}}, "backward": {"rev-vdW-DF2_zero_point_change_to_the_top_eV": -0.07, "rev-vdW-DF2_prefactor_over_the_top_at_300_°C_per_s": "4.3e+10", "log10_rate_constant_per_s": {"rev-vdW-DF2": [8.2, 8.6, 8.9], "r²SCAN+rVV10": [8.4, 8.8, 9.0], "optB88-vdW": [8.4, 8.8, 9.1], "RPBE": [3.0, 4.3, 5.2], "range": [5.4, 4.5, 3.9], "range_without_RPBE": [0.2, 0.2, 0.2]}}}, "in_rev-vdW-DF2": {"apart": {"AlCpI*": "Al to 1 Cu; I to 1 Al", "Al(Cp)*": "Al to 3 Al and 1 Cu", "I*": "I to 2 Al"}, "along_the_path": {"before": {"eV_against_the_top_on_the_structures_mesh": -0.04, "parting_Al1–I12_Å": 3.55, "bonded": "Al to 3 Al and 2 Cu; C to 1 Al (×2); I to 1 Al"}, "top": {"eV_against_the_top_on_the_structures_mesh": 0.0, "parting_Al1–I12_Å": 4.69, "bonded": "Al to 3 Al and 2 Cu; C to 1 Al (×2); I to 1 Al"}, "after": {"eV_against_the_top_on_the_structures_mesh": -0.05, "parting_Al1–I12_Å": 5.14, "bonded": "Al to 3 Al and 2 Cu; C to 1 Al (×2); I to 2 Al"}}, "at_the_top": {"bonds_to_the_slab_Å": {"Al1–Cu(s)": [2.61, 2.63], "Al1–Al(s)": [2.67, 2.67, 2.76], "C4–Al(s)": [2.12], "C6–Al(s)": [2.13], "I12–Al(s)": [2.65]}, "own_bonds_Å": {"C2–C4": 1.48, "C4–C6": 1.53, "Al1–C8": 2.09, "C6–C8": 1.52, "C2–C10": 1.36, "C8–C10": 1.47}, "bader_charge_e": -1.34, "bader_charges_e": {"Al1": 0.88, "C2": -0.05, "C4": -0.52, "C6": -0.53, "C8": -0.51, "C10": -0.04, "I12": -0.71}, "work_function_eV": {"clean": 4.09, "with_it": 4.29}, "d_band_centre_of_the_bonded_atoms_when_clean_eV": -3.68, "largest_move_of_a_slab_atom_Å": 0.42, "wavenumbers_cm-1": "7i 29 76 101 109 127 153 168 190 213 265 350 545 562 679 724 765 780 801 887 891 924 957 1008 1019 1091 1158 1196 1232 1332 1498 2898 2943 2970 3075 3103", "structure_Å": "Al1 0.00 0.00 1.36; C2 -3.52 -0.46 2.89; H3 -4.36 -1.13 3.10; C4 -3.66 0.80 2.13; H5 -4.41 1.50 2.53; C6 -2.24 1.38 2.12; H7 -2.19 2.42 2.50; C8 -1.36 0.42 2.89; H9 -0.72 0.85 3.67; C10 -2.24 -0.69 3.29; H11 -1.90 -1.56 3.84; I12 3.35 -3.07 2.53; Cu(s) -0.11 0.20 -1.26; Al(s) 2.24 -0.19 -0.09; Al(s) -1.60 1.90 0.15; Cu(s) 1.04 2.01 0.06; Al(s) -1.30 -1.92 0.04; Al(s) -4.60 0.32 0.29; Al(s) 2.33 -3.88 0.22"}}, "run_times": ["a search for a fragment's poses with the learned potential PET-MAD (127 atoms): 1,186 s on 16 vCPUs (AMD EPYC).", "a search for a step's saddles with the learned potential PET-MAD (127 atoms): 1,020 s on 16 vCPUs (AMD EPYC).", "rev-vdW-DF2 search for a saddle and its ends in our DFT code, with the learned potential PET-MAD choosing the steps, 3 runs (127 atoms): 560 to 760 s each on 16 vCPUs (AMD EPYC, Intel Xeon).", "rev-vdW-DF2 relaxation of a slab in our DFT code (115 atoms): 109 s on 16 vCPUs (Intel Xeon).", "rev-vdW-DF2 single point on a slab in our DFT code, with a search for lower electronic states, 3 runs (115 to 127 atoms): 36 to 741 s each on 16 vCPUs (AMD EPYC, Intel Xeon).", "r²SCAN+rVV10 single point on a slab in our DFT code, with a search for lower electronic states, 2 runs (115 to 127 atoms): 228 to 486 s each on 16 vCPUs (AMD EPYC, Intel Xeon).", "optB88-vdW single point on a slab in our DFT code, with a search for lower electronic states, 2 runs (115 to 127 atoms): 87 to 135 s each on 16 vCPUs (AMD EPYC, Intel Xeon).", "RPBE single point on a slab in our DFT code, with a search for lower electronic states, 2 runs (115 to 127 atoms): 70 to 85 s each on 16 vCPUs (AMD EPYC).", "searches for saddles and their ends with a learned potential, and not DFT (127 atoms): 9 s on one shared H100.", "rev-vdW-DF2 force constants of an adsorbate by finite differences in our DFT code, 2 runs (127 atoms): 1,019 to 1,063 s each on 16 vCPUs (AMD EPYC, Intel Xeon)."]}